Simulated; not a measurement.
{"formula": "Cs8Au3Br4", "space_group": "C2/m", "property": "magnetic ground state among collinear orders", "method": {"name": "r²SCAN+rVV10", "program": "dft", "known_error": "On insulators without a U in our tests, it told rightly whether a magnet has a net moment or is an antiferromagnet in 124 of 135, missed measured ordered moments by 0.4 μB on average, and gave an order to 9 of 22 that really have none. Its competing phases and elements may have used any of our builds. Put on one zero, their energies agreed within 0.13 meV per atom in nine of ten, but about one magnetic run in fifty ended in another state."}, "notes": ["The moments are spins alone, and a site's is that within a sphere whose radius is about 0.4 of its atom's shortest bond.", "A label such as Cs2 counts that element's sites, in the structure's order.", "The values leave out spin–orbit coupling.", "The ground state's band edges weren't searched for again with spin–orbit coupling, so its gap with that may be too wide. The ground state's two gaps alone don't show whether spin–orbit coupling has inverted the bands.", "With spin–orbit coupling a gap in r²SCAN+rVV10 is usually too narrow, unless the bands are inverted, so it needn't be nearer the real one than the gap without."], "caution": "Some of these results are doubtful; see the notes after them.", "values": {"magnetic_order": "antiferromagnetic", "kind_of_order_is_decided_in_this_method": true, "net_moment_μB_per_formula_unit": 0.0, "site_moments_μB": {"Cs2": [0.01, -0.01], "Cs3": [0.02, -0.02], "Cs4": [0.01, -0.01]}, "list_of_orders": [{"order": "the ground state's order (spins opposed in all of the Cs3–Cs4 pairs at 5.05 Å, all of the Cs2–Cs4 pairs at 5.07 Å, none of the Cs3–Cs4 pairs at 5.08 Å, none of the Cs4–Cs4 pairs at 7.15 Å, all at 7.19 Å, none of the bridged Cs3–Cs3 pairs at 7.20 Å and all at 7.22 Å)", "energy_meV_per_magnetic_atom": -3.9}, {"order": "spins opposed in all of the Cs3–Cs4 pairs at 5.05 Å, half of the Cs2–Cs4 pairs at 5.07 Å, none of the Cs3–Cs4 pairs at 5.08 Å, all of the Cs4–Cs4 pairs at 7.15 Å, none at 7.19 Å, 2/3 of the bridged Cs3–Cs3 pairs at 7.20 Å and none at 7.22 Å", "energy_meV_per_magnetic_atom": -3.4}, {"order": "spins opposed in none of the Cs3–Cs4 pairs at 5.05 Å, all of the Cs2–Cs4 pairs at 5.07 Å, none of the Cs3–Cs4 pairs at 5.08 Å, none of the Cs4–Cs4 pairs at 7.15 Å, none at 7.19 Å, 2/3 of the bridged Cs3–Cs3 pairs at 7.20 Å and none at 7.22 Å", "energy_meV_per_magnetic_atom": -2.8}, {"order": "parallel spins", "energy_meV_per_magnetic_atom": 0}]}, "structure": {"cell": {"a": 14.39, "b": 14.409, "c": 10.131, "beta": 134.6}, "sites": [["Cs", "4g", 0, 0.2488, 0], ["Cs", "4h", 0, 0.2509, 0.5], ["Cs", "4i", 0.2496, 0, 0.4995], ["Cs", "4i", 0.2524, 0, 0.0042], ["Au", "2a", 0, 0, 0], ["Au", "4e", 0.25, 0.25, 0], ["Br", "2b", 0, 0.5, 0], ["Br", "2d", 0, 0.5, 0.5], ["Br", "4f", 0.25, 0.25, 0.5]], "relaxed_in": "r²SCAN+rVV10", "starting_structure": "a calculated one from the Alexandria database"}, "ground_state": {"method": "r²SCAN+rVV10", "program": "dft", "energy_above_hull_meV_per_atom": 79}, "notes_on_the_results": {"notes": ["By their coarse meshes of k-points, the list's energies can be several meV off.", "Spins are opposed in all of the Cs3–Cs4 pairs at 5.05 Å and in all of the Cs2–Cs4 pairs at 5.07 Å. Each spin is spread over several atoms or lies between them. The spin density's absolute value adds up to 0.93 μB per formula unit, and the moments within atomic spheres, without their signs, to 0.09. The state that counts as parallel spins has a net moment of 1.00 μB per formula unit.", "This is the lowest state found from 21 collinear starts. The list's distances and energies, per magnetic atom, are from rougher runs with fewer k-points, on the structure relaxed from parallel spins. With the full k-points, and relaxed only where that promised a gain, this state lies 1.4 meV per magnetic atom below parallel spins. Relaxing this order promised next to no gain, so its structure is the one to which the parallel start relaxed. Most of the moment lies outside the spheres of the atoms that count as magnetic, so these energies aren't couplings between those atoms' spins. The list leaves out the starts that lost their opposed spins, or that were compared only on other k-points, and some higher states. On the structure relaxed from parallel spins, this order lies 1.4 meV per magnetic atom below them with the full k-points, and 1.4 below them with a finer mesh. The atoms that count as magnetic here are 3/4 of the Cs."]}}